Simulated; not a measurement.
{"formula": "Li4MnIrO6", "space_group": "C2", "property": "magnetic ordering temperature, exchange couplings and magnons", "method": {"name": "r²SCAN+U (U = 1.7 eV on Mn) fit to collinear orders' energies, with a classical Monte Carlo", "program": "The DFT code and UppASD 6.0.2", "known_error": "On oxides and fluorides with a U it was mostly too low, and came within a quarter of the measured ordering temperature for 7 of 9 in our first test but only 1 of 11 in a second, where it gave 0.1 to 2 times the measured one, and it was far too high for a ferromagnetic iodide."}, "notes": ["The couplings are from the energies of collinear orders, with the relaxed crystal held. 14 runs were made, in cells of up to 24 atoms. The k-meshes have 90 to 192 points.", "The magnons are from linear spin-wave theory without anisotropy.", "The Curie–Weiss temperature is much rougher than an ordering temperature, and can have the wrong sign where couplings compete.", "A coupling's neighbours are the number of such pairs that an atom of its first site has, on average.", "With a U the couplings and magnons may still be too strong. Classical spins order too low, which can hide that in the temperature.", "The values leave out spin–orbit coupling.", "The remaining notes are on the crystal's structure and ground state.", "The ground state's two gaps alone don't show whether spin–orbit coupling has inverted the bands.", "The magnetic orders were compared without spin–orbit coupling, which is strong on Ir, and can change which is lowest.", "r²SCAN+U can choose the wrong magnetic order, or give one to a crystal that really has none."], "caution": "The crystal's structure or ground state is in some doubt; see the notes after the results.", "values": {"neel_temperature_K": 52, "mean_field_temperature_K": 107, "curie_weiss_temperature_K": -6.0, "model_keeps_the_order": true, "magnon_bandwidth_meV": 61, "fastest_magnon_speed_km_per_s": 5.4, "slowest_magnon_speed_km_per_s": 2.3, "mean_spins_with_what_they_induce_μB": {"Mn": 3.0, "Ir": 1.0}, "chief_couplings": [{"pair": "Mn–Ir", "distance_Å": 2.91, "neighbours": 2, "spins": "opposed", "J_meV": -7.8}, {"pair": "Mn–Ir", "distance_Å": 2.93, "neighbours": 1, "spins": "parallel", "J_meV": 12.4}, {"pair": "Ir–Ir", "distance_Å": 5.03, "neighbours": 4, "spins": "opposed", "J_meV": 0.6}, {"pair": "Ir–Ir", "distance_Å": 5.05, "neighbours": 2, "spins": "opposed", "J_meV": -1.1}, {"pair": "Mn–Mn", "distance_Å": 5.05, "neighbours": 2, "spins": "opposed", "J_meV": 0.2}]}, "structure": {"cell": {"a": 5.086, "b": 8.679, "c": 5.051, "beta": 110.23}, "sites": [["Li", "2a", 0, 0, 0], ["Li", "2a", 0, 0.3205, 0], ["Li", "2a", 0, 0.6571, 0], ["Li", "2b", 0, 0.1531, 0.5], ["Mn", "2b", 0, 0.8256, 0.5], ["Ir", "2b", 0, 0.4876, 0.5], ["O", "4c", 0.2281, 0.663, 0.7294], ["O", "4c", 0.2371, 0.8317, 0.2735], ["O", "4c", 0.2388, 0.9785, 0.7326]], "relaxed_in": "r²SCAN+U (U = 1.7 eV on Mn)", "starting_structure": "a calculated one from the Open Quantum Materials Database"}, "ground_state": {"method": "r²SCAN+U", "program": "dft", "energy_above_hull_meV_per_atom": 21, "magnetic_order": "antiferromagnetic"}, "notes_on_the_results": {"notes": ["They are fitted to E = −Σ J e·e over pairs of unit vectors, so a positive J favours parallel spins. There are 7 couplings, out to 5.1 Å, which take in those of longer bonds. Of the couplings, 2 are too small to tell from none, and taken as none. The fit misses the energies by 0.10 meV per spin, where those energies span 29 meV per spin.", "All of one atom's couplings add up to: Mn +27.6, Ir +27.8 meV. In such a sum each counts as positive where it favours this order. In the model, parallel spins lie 15 meV per spin above this order, with the structure held.", "In the model this order is stable against every small turn, so no spiral, canting or other order lies lower.", "With the same couplings, quantum spins that all had one S would have mean-field and Curie–Weiss temperatures (S + 1)/S times as large as these classical ones. But the model's moments differ in size, and if the real spins do too, no such factor holds.", "The remaining notes are on the crystal's structure and ground state.", "The crystal has moments on Ir, which has no U, and in our tests on such compounds the gap in r²SCAN+U was typically a third of HSE06's."]}, "run_times": {"this_property": ["r²SCAN+U single point, 12 runs (24 atoms, spin-polarised): from 13 s (108 k-points) to 33 s (96 k-points) on 16 vCPUs, summing to 4.1 min.", "r²SCAN+U single point, 2 runs (12 atoms, 192 k-points, spin-polarised): 29 s each on 4 vCPUs (Intel Xeon).", "UppASD, classical Heisenberg Monte Carlo temperature scan with the model's ground state and spin waves (4 spins and 14 couplings per cell, supercells of some thousands of spins): 28 s on 16 vCPUs (Intel Xeon).", "Together these used 77 vCPU-minutes."]}}